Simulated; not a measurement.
{"formula": "Ca2Al3Ge", "space_group": "R-3m", "property": "orbital make-up of the electronic states", "method": {"name": "r²SCAN, with Löwdin's projections of the states", "program": "our DFT code", "known_error": "In our tests on 61 crystals, our DFT code and VASP agreed within 0.05 eV on a centre and 1 point on a share nine times in ten, but another choice of orbitals often changes a share by 10 to 60% of itself, and typically moves a centre by 0.1 eV, or by 0.3 for an early metal's d and 0.7 for a metal's p."}, "notes": ["Our DFT code projects the states on free atoms' orbitals, made orthogonal by Löwdin's method, and our own script averages over energy, so counts and shares are approximate.", "A shell's centre is the mean energy of the middle 80% of its filled states, over all its element's atoms, and its marks are the means around their 10% and 90% points. Its count includes its share of the bonds, so a formally empty shell has one too.", "Energies are from the Fermi level, and states are counted down to −17 eV. A shell may have gaps between its marks, so its centre is a mean and needn't be a level. Weight in a distant band can pull a mark far out, and the centre too.", "Densities of states are of both spins, and are converged to about 5%, except beside narrow peaks and in dips. Those at the Fermi level are averaged over about 0.1 eV, so beside a steep edge they take in its tail.", "The rest of the states lies in shells that aren't named, such as most elements' outer s, or in no orbital, as between the atoms. Most metals' empty p shells aren't projected on, so their neighbours' counts and shares take in part of that weight.", "The empty d shell of Ca is projected on for the shares, and not for the counts.", "The d shell of Ca is wide enough to take in part of the neighbours' states, so its weight at the Fermi level can be too high."], "values": {"filled_shells": {"Al 3p": {"electrons_per_atom": 2.5, "centre_eV": -3.16, "lower_mark_eV": -7.9, "upper_mark_eV": -0.7}, "Ge 4s": {"electrons_per_atom": 1.5, "centre_eV": -8.33, "lower_mark_eV": -10.2, "upper_mark_eV": -3.1}, "Ge 4p": {"electrons_per_atom": 3.4, "centre_eV": -2.89, "lower_mark_eV": -6.4, "upper_mark_eV": -0.7}}, "states_at_the_fermi_level_per_eV_per_atom": 0.38, "mean_states_per_eV_per_atom_in_ranges_from_the_fermi_level": {"−1.5 to 0 eV": 0.4, "−0.3 to 0 eV": 0.36, "0 to 0.3 eV": 0.38, "0 to 1.5 eV": 0.37}, "shares_at_the_fermi_level_percent": {"Al 3p": 39, "Ca 3d": 30, "Ge 4p": 13, "Ge 4s": 1, "the rest": 17}, "states_at_the_fermi_level_per_eV_per_atom_of_its_element": {"Ca 3d": 0.35, "Al 3p": 0.3, "Ge 4s": 0.024, "Ge 4p": 0.3}}, "structure": {"cell": {"a": 5.512, "c": 14.13}, "sites": [["Ca", "6c", 0, 0, 0.3761], ["Al", "9d", 0.5, 0, 0.5], ["Ge", "3a", 0, 0, 0]], "relaxed_in": "r²SCAN", "starting_structure": "a calculated one from the Alexandria database"}, "ground_state": {"method": "r²SCAN", "program": "our DFT code", "energy_above_hull_meV_per_atom": 53, "magnetic_order": "none"}, "notes_on_the_results": {"notes": ["Within 1.5 eV of the Fermi level the density of states, per eV and atom and averaged over about 0.1 eV, is highest (0.55) at +1.25 eV. Within 1.5 eV of the Fermi level it is lowest (0.27) at +0.95 eV."]}, "run_times": {"this_property": ["Our DFT code, r²SCAN single point with density of states, 2 runs (6 atoms, 8×8×8 k-mesh, 15×15×15 k-mesh for the density of states): 10 to 11 s each on 16 vCPUs (AMD EPYC).", "Of these, the runs added for the analysis of the shells (methods run: r²SCAN) used 2.9 vCPU-minutes.", "Of these, the runs added for the analysis of the Fermi level (methods run: r²SCAN) used 2.7 vCPU-minutes.", "A calculation may also rest on runs that weren't added for it."]}}